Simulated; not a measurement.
{"formula": "CsSCN", "space_group": "Pnma", "property": "lattice thermal conductivity", "of": {"temperature_K": 600}, "method": {"name": "the phonons' Boltzmann equation with three-phonon, four-phonon and isotope scattering, and wave-like tunnelling between branches, on forces from r²SCAN+rVV10", "program": "The DFT code, phono3py 4.13 and FourPhonon 1.3, with our own scripts for the force constants", "known_error": "In our tests near 300 K, some in PBEsol, crystals that were too anharmonic for this method or had imaginary modes came out at 0.3 to 4 times the measured value."}, "notes": ["The crystal is taken as perfectly ordered, and any mixing of its elements on one kind of site, as in a solid solution, would usually lower the conductivity, and greatly if their masses differ widely.", "Wavevectors q are in the reciprocal axes of the conventional cell.", "The remaining notes are on the crystal's structure and ground state.", "The gap in r²SCAN+rVV10 is typically 20 to 30% too narrow, by our tests."], "caution": "Some of these results are doubtful; see the notes after them.", "structure": {"cell": {"a": 7.885, "b": 6.186, "c": 8.346}, "sites": [["Cs", "4c", 0.1768, 0.25, 0.1094], ["C", "4c", 0.1697, 0.25, 0.5605], ["N", "4c", 0.2845, 0.25, 0.4698], ["S", "4c", 0.0153, 0.25, 0.6906]], "relaxed_in": "r²SCAN+rVV10", "starting_structure": "a calculated one from the Materials Project"}, "values": {"conductivity_W_per_m_K": null}, "ground_state": {"method": "r²SCAN+rVV10", "program": "dft", "energy_above_hull_meV_per_atom": 9, "magnetic_order": "none"}, "notes_on_the_results": {"notes": ["The conductivity isn't settled, since the calculation gives its phonons a mean width of 73.1% of their frequencies, counting none as over 100%, which is too wide for the method, whose limit is 8%. That width may be the method's error, since the crystal has stiff bonds, with phonons up to 2109 cm⁻¹, and where such bonds swing, as in a molecular ion, this method can overstate four-phonon scattering. Without four-phonon scattering, whose calculated rates are unsure once they are so high, the mean width would be 6.7%. The fitted force constants give no imaginary phonon.", "The solution itself came to 1.44 W/(m K), as a mean over directions. That and the figures below may be far off, and count as no values. In our tests, crystals that were too anharmonic mostly came out at 0.4 to 0.9 times their measured conductivities, but CuI at 4 times. The force constants were fitted to the forces in 86 randomly displaced supercells, with Born charges found by perturbation theory with r²SCAN.", "By direction, the solution came to 2.34 W/(m K) along a, 0.18 along b and 1.79 along c.", "The heat capacity is 1.45 MJ/(m³ K). In displacements as large as classical thermal motion's, the cubic forces are 28% of the harmonic ones. The strongest bonds set that figure, which says little of a loosely held atom. Over all the modes, most of which carry little heat, the phonons' widths are on average 73.1% of their frequencies, and would be 6.7% without four-phonon scattering. Four-phonon collisions make 63% of the scattering of those that carry the heat.", "Half of the heat is carried by phonons below 24 cm⁻¹, and nine tenths below 57, in a spectrum that reaches 2109 and whose widest gap runs from 794 to 2076. Half is carried by free paths of over 2.7 nm, in modes that hold 0.54% of the heat capacity. Half is carried by phonons that are faster than 1.4 km/s, and half by those that live longer than 1.7 ps. These medians follow whichever modes still carry the heat, so more scattering can raise them. Those figures are of the mean over directions. In the worst one, half of the heat is carried by modes that hold 0.70% of the heat capacity, and the carriers' velocities have a median component that way of 1.1 km/s, and their lifetimes a median of 0.96 ps. In the best, those are 0.23%, 1.2 km/s and 1.7 ps.", "By frequency, in steps of 10 cm⁻¹ from zero, the shares of the heat are 9, 30, 28, 11, 7, 8 and 5%, with 2% above 70. By branch, counted from the lowest at each wavevector, the first 6 carry 19, 31, 24, 4, 2 and 1%, and the other 42 together 18%.", "These are the 8 modes with the largest shares of the heat on this mesh of 441 wavevectors, each with its number of equivalent wavevectors, its frequency, speed and lifetime, and their joint share: branch 3 at q = (0, 0, 1/7), ×2, 18 cm⁻¹, 3.2 km/s, 5.1 ps, 4.6%; branch 3 at q = (0, 1/9, 0), ×2, 18 cm⁻¹, 2.8 km/s, 5.1 ps, 3.9%; branch 3 at q = (1/7, 1/9, 1/7), ×8, 28 cm⁻¹, 2.7 km/s, 1.7 ps, 3.6%; branch 3 at q = (1/7, 0, 1/7), ×4, 26 cm⁻¹, 3.0 km/s, 2.1 ps, 3.0%; branch 2 at q = (1/7, 1/9, 1/7), ×8, 19 cm⁻¹, 2.0 km/s, 2.5 ps, 3.0%; branch 2 at q = (1/7, 0, 0), ×2, 11 cm⁻¹, 1.8 km/s, 8.7 ps, 2.8%; branch 2 at q = (0, 0, 1/7), ×2, 10 cm⁻¹, 1.8 km/s, 9.1 ps, 2.6%; branch 2 at q = (0, 1/9, 0), ×2, 8 cm⁻¹, 1.3 km/s, 16 ps, 2.4%. The modes nearest Γ also stand for the longer waves that the mesh misses, so their shares, and those of the lowest frequencies, depend on the mesh. The four-phonon rates are sampled at random, so the lifetime and share of a mode that is scattered mostly that way can be far off.", "It would be 19% higher without four-phonon scattering, the same with one isotope of each element, and the same by relaxation times. Tunnelling between modes gives 94% of it, or 1.3 W/(m K), which is left out of the shares of the heat above. In grains of 100 nm, whose walls scatter every phonon, it is 1.43 W/(m K), or 99% as much. That includes 1.3 W/(m K) of tunnelling, which was calculated again with the walls' scattering added to the modes' widths. Of the heat in those grains, tunnelling aside, half is carried below 26 cm⁻¹ and nine tenths below 57, and the lowest three branches carry 73%. With tunnelling, the conductivity within such a grain is 2.33 W/(m K) along a, 0.18 along b and 1.78 along c. Tunnelling isn't calculated again for the mean values without four-phonon scattering and with one isotope of each element, but is held at 1.3 W/(m K).", "By the fitted force constants, the lowest optical mode at Γ is 36 cm⁻¹, moving the atoms mostly along b, with 87% of its kinetic energy on Cs and 10% on N; and the lowest mode of the waves that double the cell, at q = (0, 0, 1/2), is 21 cm⁻¹, moving the atoms mostly along b, with 74% of its kinetic energy on Cs and 13% on S. Under 40 cm⁻¹ the fit can be off by tens of cm⁻¹, and can hide a weak instability. A mode can be low because its atoms are heavy, so these shares needn't show which atom is held most loosely.", "At 600 K its phonons are strongly damped. Heat then also shifts their frequencies, which is left out, and can change the value by a third or more. The widths and the four-phonon share may be too high, and the conductivity too low, since the crystal has stiff bonds, with phonons up to 2109 cm⁻¹, and where such bonds swing, as in a molecular ion, this method can overstate four-phonon scattering.", "A separate calculation of its harmonic spectrum, by frozen waves, found no imaginary mode at its own wavevectors."]}, "run_times": {"this_property": ["Drawing of randomly displaced supercells: 1 s on 4 vCPUs (AMD EPYC).", "r²SCAN+rVV10 single point, 90 runs: from 5 s (64 atoms, 2 k-points) to 24 s (80 atoms, 2×2×2 k-mesh) on 16 vCPUs (AMD EPYC), summing to 16 min.", "r²SCAN DFPT permittivity and Born charges with their ground state (16 atoms, 24 k-points, further k-points of its own for the field's response): 12 s on 16 vCPUs (AMD EPYC).", "phono3py and FourPhonon, phonon Boltzmann transport with three-phonon scattering and randomly sampled four-phonon processes, after a fit of force constants to given forces (16 atoms, 441 three-phonon q-points): 2.7 min on 16 vCPUs (AMD EPYC).", "Together these used 5.1 vCPU-hours."]}}